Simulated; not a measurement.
{"formula": "KErSnI6", "space_group": "P312", "property": "relaxed structure and formation energy", "method": {"name": "r²SCAN+rVV10", "program": "our DFT code"}, "notes": ["A learned potential took the relaxation's first steps, and DFT finished it. No distortion of lower symmetry was looked for, except any that an order of spins or orbitals brings, so the crystal may be unstable against one.", "The values with spin–orbit coupling rest on a further run, with no atom moved. All the others leave it out. In our tests on six compounds, our DFT code and VASP differed by 0.01 eV per atom on average in the coupling's effect on the formation energy.", "The hull is built from a list of measured and predicted phases of these elements, in the same method. Most of those were relaxed by a learned potential and then loosely by DFT, which in a few left the potential's cell as it was.", "Our list of phases has no other structure of this formula, so none was compared.", "Er is calculated as trivalent, with its 4f electrons held in the core, so their moment and levels are left out. Its PAW file is pslibrary's, regenerated with an added f projector that was set by agreement with VASP.", "Holding 4f in the core leaves false steps in formation energy from one lanthanide to the next. The energy above the hull mostly cancels these steps. A frozen 4f shell overstates the lanthanides' contraction. In our r²SCAN tests against measured cells, insulators' volumes were typically 2% too large with Pr or Nd and 1 to 2% too small with Dy to Tm, against 0.5% too large with Y, La or Lu.", "The gap in r²SCAN+rVV10 is usually too narrow, but the 4f levels that are left out, above all Pr's and Tb's, can really lie inside a wide gap, and make the real one narrower still.", "With spin–orbit coupling a gap in r²SCAN+rVV10 is usually too narrow, so it needn't be nearer the real one than the gap without.", "Its values with spin–orbit coupling are our DFT code's without it, plus the changes that VASP finds in r²SCAN, since our DFT code can't add it with our PAW files that hold 4f electrons in the core."], "values": {"formation_energy_eV_per_atom": -1.248, "energy_above_hull_meV_per_atom": 19, "band_gap_eV": 3.19, "gap_is_direct": true, "least_direct_gap_eV": 3.19, "density_g_per_cm3": 4.56, "volume_Å3_per_atom": 44.0, "magnetic_order_without_4f_moments": "none", "formation_energy_with_spin_orbit_eV_per_atom": -1.226, "band_gap_with_spin_orbit_eV": 2.91, "least_direct_gap_with_spin_orbit_eV": 2.91, "dimensions_of_bonding": 3, "is_polar": false, "nearest_neighbours_Å": {"Er–I": 3.0, "Sn–I": 3.16, "K–I": 3.45}, "neighbours": {"K": "6 I at 3.45 Å [KI₆ octahedron, angles 85 to 93°]", "Er": "6 I at 3.00 Å [ErI₆ octahedron, angles 87 to 95°]", "Sn": "6 I at 3.16 Å [SnI₆ octahedron, angles 82 to 95°]", "I": "1 Er at 3.00 Å, 1 Sn at 3.16 Å and 1 K at 3.45 Å"}, "lowest_mixture_of_other_formulas": [{"formula": "KSnI3", "space_group": "Pnma", "share_of_atoms": 0.556, "formation_energy_eV_per_atom": -0.997, "structure_is_from": "the Materials Project"}, {"formula": "ErI3", "space_group": "R-3", "share_of_atoms": 0.444, "formation_energy_eV_per_atom": -1.603, "structure_is_by_analogy": true}], "energy_above_that_mixture_meV_per_atom": 19}, "structure": {"cell": {"a": 7.91, "c": 7.309}, "sites": [["K", "1a", 0, 0, 0], ["Er", "1d", "1/3", "2/3", 0.5], ["Sn", "1f", "2/3", "1/3", 0.5], ["I", "6l", 0.0155, 0.3712, 0.2598]], "relaxed_in": "r²SCAN+rVV10", "before_relaxation": {"source": "a calculated one from the Alexandria database", "space_group": "P312", "cell": {"a": 8.033, "c": 7.736}, "sites": [["K", "1a", 0, 0, 0], ["Er", "1d", "1/3", "2/3", 0.5], ["Sn", "1f", "2/3", "1/3", 0.5], ["I", "6l", 0.0168, 0.3733, 0.2719]]}}, "notes_on_the_results": {"notes": ["Through its 6 I, Er shares edges with 3 Sn. Through its 6 I, Sn shares edges with 3 Er. That count leaves out K.", "The formation energy is relative to bcc K, hcp Er (taken without spin, though weak 5d moments would lower that metal by about 20 meV per atom in r²SCAN with 4f frozen), grey Sn and solid I₂.", "No moments survive from a start with parallel spins.", "The band gap is direct, at a point near k = (0.67, −0.33, 0.22). Here k is in the reciprocal axes of the conventional cell.", "In VASP's r²SCAN, the gap with spin–orbit coupling is 2.94 eV, against 3.22 eV without it. Its band edges weren't searched for again with spin–orbit coupling, so its gap with that may be too wide."], "on_the_method": {"known_error": "On compounds with a large volume per atom in our tests, it missed measured formation enthalpies by 0.06 eV per atom and volumes by 1.7% on average. Its competing phases and elements may have used any of our builds. Put on one zero, their energies agreed within 0.13 meV per atom in nine of ten, but about one magnetic run in fifty ended in another state."}}, "run_times": {"relaxation_and_ground_state": ["The learned potential PET-OMat, first guess at the structure, which DFT may not use (9 atoms): 7 s on 4 vCPUs (AMD EPYC).", "Our DFT code, r²SCAN+rVV10 single point (9 atoms, 3×3×3 k-mesh, spin-polarised): 34 s on 4 vCPUs (Intel Xeon).", "Our DFT code, r²SCAN+rVV10 relaxation (9 atoms, 3×3×3 k-mesh, 6 steps): 50 s on 4 vCPUs (Intel Xeon).", "Our DFT code, r²SCAN+rVV10 relaxation (9 atoms, 5×5×5 k-mesh, 2 steps): 6 s on 16 vCPUs (AMD EPYC).", "Our DFT code, r²SCAN+rVV10 single point with band energies (9 atoms, 36 k-points, bands at 39 k-points): 5 s on 16 vCPUs (AMD EPYC).", "Our DFT code, r²SCAN+rVV10 single point with band energies (9 atoms, 36 k-points, bands at 19 k-points): 39 s on 4 vCPUs (Intel Xeon)."]}}